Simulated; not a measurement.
{"formula": "TaRhCuGa", "space_group": "F-43m", "property": "relaxed structure and formation energy", "method": {"name": "r²SCAN", "program": "dft", "known_error": "On alloys and other crystals with few anions or none in our tests, it missed measured formation enthalpies by 0.05 eV per atom and volumes by 1.5% on average. Its competing phases and elements may have used any of our builds. Put on one zero, their energies agreed within 0.13 meV per atom in nine of ten, but about one magnetic run in fifty ended in another state."}, "notes": ["A learned potential took the relaxation's first steps, and DFT finished it. No distortion of lower symmetry was looked for, except any that an order of spins or orbitals brings, so the crystal may be unstable against one.", "The values with spin–orbit coupling rest on a further run, with no atom moved. All the others leave it out. The states at the Fermi level that it has with the coupling are averaged over about 0.1 eV.", "The hull is built from a list of measured and predicted phases of these elements, in the same method. Most of those were relaxed by a learned potential and then loosely by DFT, which in a few left the potential's cell as it was.", "In our tests the cohesive energies of 22 transition metals missed by 0.4 eV per atom on average, and a compound carries its elements' errors in proportion.", "The formation energy is relative to bcc Ta, fcc Rh, fcc Cu and α-Ga.", "Our list of phases has no other structure of this formula, so none was compared.", "In an intermetallic compound, boride, carbide or silicide of a transition metal, the gap in r²SCAN can be too wide as well as too narrow."], "caution": "Some of these results are doubtful; see the notes after them.", "structure": {"cell": {"a": 6.124}, "sites": [["Ta", "4a", 0, 0, 0], ["Rh", "4c", 0.25, 0.25, 0.25], ["Cu", "4d", 0.75, 0.75, 0.75], ["Ga", "4b", 0.5, 0.5, 0.5]], "relaxed_in": "r²SCAN", "before_relaxation": {"source": "a calculated one from the Open Quantum Materials Database", "space_group": "F-43m", "cell": {"a": 6.173}, "sites": [["Ta", "4a", 0, 0, 0], ["Rh", "4c", 0.25, 0.25, 0.25], ["Cu", "4d", 0.75, 0.75, 0.75], ["Ga", "4b", 0.5, 0.5, 0.5]]}}, "values": {"formation_energy_eV_per_atom": -0.354, "energy_above_hull_meV_per_atom": 100, "cohesive_energy_eV_per_atom": 5.39, "band_gap_eV": 0.08, "gap_is_direct": false, "least_direct_gap_eV": 1.04, "density_g_per_cm3": 12.07, "volume_Å3_per_atom": 14.35, "magnetic_order": "none", "formation_energy_with_spin_orbit_eV_per_atom": -0.352, "band_gap_with_spin_orbit_eV": 0.0, "states_at_fermi_level_with_spin_orbit_per_eV_per_atom": 0.05, "dimensions_of_bonding": 3, "is_polar": false, "nearest_neighbours_Å": {"Rh–Ga": 2.65, "Ta–Cu": 2.65, "Ta–Rh": 2.65}, "neighbours": {"Ta": "4 Rh at 2.65 Å, 4 Cu at 2.65 Å and 6 Ga at 3.06 Å", "Rh": "4 Ta at 2.65 Å, 4 Ga at 2.65 Å and 6 Cu at 3.06 Å", "Cu": "4 Ta at 2.65 Å, 4 Ga at 2.65 Å and 6 Rh at 3.06 Å", "Ga": "4 Rh at 2.65 Å, 4 Cu at 2.65 Å and 6 Ta at 3.06 Å"}, "lowest_mixture_of_other_formulas": [{"formula": "Rh2TaGa", "space_group": "I4/mmm", "share_of_atoms": 0.5, "formation_energy_eV_per_atom": -0.717, "structure_is_from": "OQMD"}, {"formula": "TaCuGa", "space_group": "Cmcm", "share_of_atoms": 0.375, "formation_energy_eV_per_atom": -0.255, "structure_is_from": "our own calculations"}, {"formula": "Cu", "share_of_atoms": 0.125}], "energy_above_that_mixture_meV_per_atom": 100}, "notes_on_the_results": {"notes": ["With a gap as narrow as this crystal's, r²SCAN can put the wrong valley lowest, as it does in Ge.", "No moments survive from a start with parallel spins.", "The band gap is indirect, from a point near k = (0.4, 0.4, 0) to X. The least direct gap lies at a point near k = (0.73, 0.73, 0). Here k is in the reciprocal axes of the conventional cell.", "With spin–orbit coupling any gap is at most 0.03 eV."]}, "run_times": {"relaxation_and_ground_state": ["The learned potential PET-MAD, first guess at the structure, which DFT may not use (4 atoms): 12 s on 4 vCPUs (AMD EPYC).", "r²SCAN single point, 6 runs (4 atoms): from 3 s (6×6×6 k-mesh, spin-polarised, light settings) to 10 s (9×9×9 k-mesh) on 4 vCPUs, summing to 43 s.", "r²SCAN relaxation (4 atoms, 7×7×7 k-mesh, 4 steps): 9 s on 4 vCPUs (Intel Xeon).", "r²SCAN single point with band energies, 2 runs (4 atoms, 7×7×7 k-mesh): 4 s (bands at 22 k-points) and 5 s (bands at 85 k-points) on 4 vCPUs (AMD EPYC).", "r²SCAN+SOC single point with band energies (4 atoms, 6×6×6 k-mesh, bands at 11 k-points): 5 s on 4 vCPUs (AMD EPYC).", "r²SCAN+SOC single point with density of states (4 atoms, 13×13×13 k-mesh): 26 s on 16 vCPUs (Intel Xeon).", "Together these used 12 vCPU-minutes."]}}